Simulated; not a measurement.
{"series": "Core levels after a step on α-cristobalite SiO₂(101) with 4.9 single silanols per nm²: first GaL₃ binds at O–H and loses L as HL; and in this step NH₃ replaces the grafted group's L with NH₂, releasing HL", "what_changes": "the ligand L", "about": "These values are gathered from the members' own records, and the series may have further members that aren't given here. A pair of members is compared in the methods that have both. The methods disagree on it if two put it in opposite orders, each by more than any stated margin, and it's otherwise too close to tell if one is within that margin. Signs are counted likewise. A percentage is null where the mean size is within the margin. Agreement between methods doesn't show that they're right.", "quantities": [{"quantity": "Ga 2p3/2 binding energy from the clean face's vacuum level, in eV", "methods_and_checks": ["Plane-wave PAW DFT in VASP 6.6.1, as the difference of total energies with and without a core hole, corrected on a surface for the hole's periodic images. Each functional takes the same structure, which r²SCAN+rVV10 in our DFT code relaxed, mostly from a learned potential's proposal. Each element's binding energies are tied to one measured line, so the functionals' agreement on their size shows little, and it's their changes between members that test them. The runs have a frozen core, and on our test molecules r²SCAN's 2p shifts of Al, Si, P and S were on average 6 to 7% larger than all-electron PySCF's, by up to 0.6 eV, and some metals' were off by as large a share or more. A small shift whose initial- and final-state parts nearly cancel can be off by a larger one. A member with unlike atoms of an element gives the sort that its note names. Unless the quantity names an element, that atom can be of another element from one member to the next, as the one that binds comes first. Outside metals each face has its own zero, its vacuum level, so a change of binding energy between faces includes that of their potentials, and spectra wouldn't show it as it stands. Members can differ in their site and coverage, and their own records have the known errors."], "members": [{"member": "Et", "note": "2p3/2 of Ga in C2H7GaN, bonded to N and C, and to 2 O of the surface; its sort is unchecked against measurements", "r²SCAN": 1123.52, "HSE06": 1123.6, "PBEsol": 1123.36}, {"member": "Me", "note": "2p3/2 of Ga in CH5GaN, bonded to N and C, and to 2 O of the surface; its sort is unchecked against measurements", "r²SCAN": 1123.68, "HSE06": 1123.74, "PBEsol": 1123.52}], "agreement": {"margin": 0.1, "all methods": {"on_each_member's_sign": {"agree": 2, "disagree": 0}, "on_each_pair's_order": {"agree": 1, "disagree": 0}}, "HSE06 against r²SCAN": {"on_each_member's_sign": {"agree": 2, "disagree": 0}, "on_each_pair's_order": {"agree": 1, "disagree": 0}, "mean_difference": 0.07, "mean_absolute_difference_as_percent_of_the_mean_size": 0.0, "mean_absolute_difference_in_changes_between_members_as_percent_of_their_mean_size": 12.5}, "PBEsol against r²SCAN": {"on_each_member's_sign": {"agree": 2, "disagree": 0}, "on_each_pair's_order": {"agree": 1, "disagree": 0}, "mean_difference": -0.16, "mean_absolute_difference_as_percent_of_the_mean_size": 0.0, "mean_absolute_difference_in_changes_between_members_as_percent_of_their_mean_size": 0.0}}}, {"quantity": "N 1s binding energy from the clean face's vacuum level, in eV", "methods_and_checks": ["Plane-wave PAW DFT in VASP 6.6.1, as the difference of total energies with and without a core hole, corrected on a surface for the hole's periodic images. Each functional takes the same structure, which r²SCAN+rVV10 in our DFT code relaxed, mostly from a learned potential's proposal. Each element's binding energies are tied to one measured line, so the functionals' agreement on their size shows little, and it's their changes between members that test them. The runs have a frozen core, and on our test molecules r²SCAN's 2p shifts of Al, Si, P and S were on average 6 to 7% larger than all-electron PySCF's, by up to 0.6 eV, and some metals' were off by as large a share or more. A small shift whose initial- and final-state parts nearly cancel can be off by a larger one. A member with unlike atoms of an element gives the sort that its note names. Unless the quantity names an element, that atom can be of another element from one member to the next, as the one that binds comes first. Outside metals each face has its own zero, its vacuum level, so a change of binding energy between faces includes that of their potentials, and spectra wouldn't show it as it stands. Members can differ in their site and coverage, and their own records have the known errors."], "members": [{"member": "Et", "note": "1s of N in C2H7GaN, bonded to 2 H and Ga; its sort is unchecked against measurements", "r²SCAN": 404.37, "HSE06": 404.39, "PBEsol": 404.42}, {"member": "Me", "note": "1s of N in CH5GaN, bonded to 2 H and Ga; its sort is unchecked against measurements", "r²SCAN": 404.46, "HSE06": 404.49, "PBEsol": 404.51}], "agreement": {"margin": 0.1, "all methods": {"on_each_member's_sign": {"agree": 2, "disagree": 0}, "on_each_pair's_order": {"agree": 0, "disagree": 0, "too_close_to_tell": 1}}, "HSE06 against r²SCAN": {"on_each_member's_sign": {"agree": 2, "disagree": 0}, "on_each_pair's_order": {"agree": 0, "disagree": 0, "too_close_to_tell": 1}, "mean_difference": 0.025, "mean_absolute_difference_as_percent_of_the_mean_size": 0.0, "mean_absolute_difference_in_changes_between_members_as_percent_of_their_mean_size": null}, "PBEsol against r²SCAN": {"on_each_member's_sign": {"agree": 2, "disagree": 0}, "on_each_pair's_order": {"agree": 0, "disagree": 0, "too_close_to_tell": 1}, "mean_difference": 0.05, "mean_absolute_difference_as_percent_of_the_mean_size": 0.0, "mean_absolute_difference_in_changes_between_members_as_percent_of_their_mean_size": null}}}, {"quantity": "C 1s binding energy from the clean face's vacuum level, in eV", "methods_and_checks": ["Plane-wave PAW DFT in VASP 6.6.1, as the difference of total energies with and without a core hole, corrected on a surface for the hole's periodic images. Each functional takes the same structure, which r²SCAN+rVV10 in our DFT code relaxed, mostly from a learned potential's proposal. Each element's binding energies are tied to one measured line, so the functionals' agreement on their size shows little, and it's their changes between members that test them. The runs have a frozen core, and on our test molecules r²SCAN's 2p shifts of Al, Si, P and S were on average 6 to 7% larger than all-electron PySCF's, by up to 0.6 eV, and some metals' were off by as large a share or more. A small shift whose initial- and final-state parts nearly cancel can be off by a larger one. A member with unlike atoms of an element gives the sort that its note names. Unless the quantity names an element, that atom can be of another element from one member to the next, as the one that binds comes first. Outside metals each face has its own zero, its vacuum level, so a change of binding energy between faces includes that of their potentials, and spectra wouldn't show it as it stands. Members can differ in their site and coverage, and their own records have the known errors."], "members": [{"member": "Et", "note": "1s of C in C2H7GaN, bonded to 2 H, C and Ga; its sort is unchecked against measurements", "r²SCAN": 289.95, "HSE06": 289.98, "PBEsol": 290.05}, {"member": "Me", "note": "1s of C in CH5GaN, bonded to 3 H and Ga; its sort is unchecked against measurements", "r²SCAN": 289.99, "HSE06": 290.01, "PBEsol": 290.06}], "agreement": {"margin": 0.1, "all methods": {"on_each_member's_sign": {"agree": 2, "disagree": 0}, "on_each_pair's_order": {"agree": 0, "disagree": 0, "too_close_to_tell": 1}}, "HSE06 against r²SCAN": {"on_each_member's_sign": {"agree": 2, "disagree": 0}, "on_each_pair's_order": {"agree": 0, "disagree": 0, "too_close_to_tell": 1}, "mean_difference": 0.025, "mean_absolute_difference_as_percent_of_the_mean_size": 0.0, "mean_absolute_difference_in_changes_between_members_as_percent_of_their_mean_size": null}, "PBEsol against r²SCAN": {"on_each_member's_sign": {"agree": 2, "disagree": 0}, "on_each_pair's_order": {"agree": 0, "disagree": 0, "too_close_to_tell": 1}, "mean_difference": 0.085, "mean_absolute_difference_as_percent_of_the_mean_size": 0.0, "mean_absolute_difference_in_changes_between_members_as_percent_of_their_mean_size": null}}}, {"quantity": "shift from the substrate's own line, of a surface atom that the species has changed, in eV", "methods_and_checks": ["Plane-wave PAW DFT in VASP 6.6.1, as the difference of total energies with and without a core hole, corrected on a surface for the hole's periodic images. Each functional takes the same structure, which r²SCAN+rVV10 in our DFT code relaxed, mostly from a learned potential's proposal. Each element's binding energies are tied to one measured line, so the functionals' agreement on their size shows little, and it's their changes between members that test them. The runs have a frozen core, and on our test molecules r²SCAN's 2p shifts of Al, Si, P and S were on average 6 to 7% larger than all-electron PySCF's, by up to 0.6 eV, and some metals' were off by as large a share or more. A small shift whose initial- and final-state parts nearly cancel can be off by a larger one. A member with unlike atoms of an element gives the sort that its note names. Unless the quantity names an element, that atom can be of another element from one member to the next, as the one that binds comes first. Outside metals each face has its own zero, its vacuum level, so a change of binding energy between faces includes that of their potentials, and spectra wouldn't show it as it stands. Members can differ in their site and coverage, and their own records have the known errors."], "members": [{"member": "Et", "note": "1s of surface O bonded to Si, and to Ga of the species; its sort is unchecked against measurements", "r²SCAN": -1.12, "HSE06": -1.13, "PBEsol": -1.04}, {"member": "Me", "note": "1s of surface O bonded to Si, and to Ga of the species; its sort is unchecked against measurements", "r²SCAN": -1.06, "HSE06": -1.07, "PBEsol": -0.97}], "agreement": {"margin": 0.1, "all methods": {"on_each_member's_sign": {"agree": 2, "disagree": 0}, "on_each_pair's_order": {"agree": 0, "disagree": 0, "too_close_to_tell": 1}}, "HSE06 against r²SCAN": {"on_each_member's_sign": {"agree": 2, "disagree": 0}, "on_each_pair's_order": {"agree": 0, "disagree": 0, "too_close_to_tell": 1}, "mean_difference": -0.01, "mean_absolute_difference_as_percent_of_the_mean_size": 0.9, "mean_absolute_difference_in_changes_between_members_as_percent_of_their_mean_size": null}, "PBEsol against r²SCAN": {"on_each_member's_sign": {"agree": 2, "disagree": 0}, "on_each_pair's_order": {"agree": 0, "disagree": 0, "too_close_to_tell": 1}, "mean_difference": 0.085, "mean_absolute_difference_as_percent_of_the_mean_size": 7.8, "mean_absolute_difference_in_changes_between_members_as_percent_of_their_mean_size": null}}}]}